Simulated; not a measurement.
{"series": "Exchange of acac in Ir(acac)3 with a co-reactant, in the gas", "what_changes": "the co-reactant", "about": "These values are gathered from the members' own records, and the series may have further members that aren't given here. A pair of members is compared in the methods that have both. The methods disagree on it if two put it in opposite orders, each by more than any stated margin, and it's otherwise too close to tell if one is within that margin. Signs are counted likewise. A percentage is null where the mean size is within the margin. Agreement between methods doesn't show that they're right.", "quantities": [{"quantity": "the reaction's enthalpy at 298 K, in kJ/mol", "methods_and_checks": ["Single points, in Gaussian bases, on PBE0-D3(BJ) structures, with shared vibrational and spin–orbit terms. CCSD(T) is in a triple-zeta basis, with MP2's correction to quadruple zeta. A member may never have been made. The check that follows covers only the members that are marked as within it. On 30 measured exchange enthalpies (nearly all the mean, per ligand, of replacing all of a centre's halides, methyls or hydrides with HF or water), ωB97M-V is off by a mean of 5 kJ/mol (11%), and passes the marks that were set beforehand."], "members": [{"member": "H2, which leaves H on the centre and gives H–acac", "ωB97M-V": 77.7, "PBE0-D3(BJ)": 64.4, "r²SCAN-D4": 86.2, "ωB97M(2)": 90.8}, {"member": "HF, which leaves F on the centre and gives H–acac", "ωB97M-V": 176.6, "PBE0-D3(BJ)": 174.0, "r²SCAN-D4": 171.8, "ωB97M(2)": 192.8}, {"member": "NH3, which leaves NH2 on the centre and gives H–acac", "ωB97M-V": 140.4, "PBE0-D3(BJ)": 131.3, "r²SCAN-D4": 134.5, "ωB97M(2)": 145.6}, {"member": "H2O, which leaves OH on the centre and gives H–acac", "ωB97M-V": 174.0, "PBE0-D3(BJ)": 168.7, "r²SCAN-D4": 165.8, "ωB97M(2)": 181.4}], "agreement": {"margin": 4.0, "all methods": {"on_each_member's_sign": {"agree": 4, "disagree": 0}, "on_each_pair's_order": {"agree": 5, "disagree": 0, "too_close_to_tell": 1}}, "PBE0-D3(BJ) against ωB97M-V": {"on_each_member's_sign": {"agree": 4, "disagree": 0}, "on_each_pair's_order": {"agree": 5, "disagree": 0, "too_close_to_tell": 1}, "mean_difference": -7.57, "mean_absolute_difference_as_percent_of_the_mean_size": 5.3, "mean_absolute_difference_in_changes_between_members_as_percent_of_their_mean_size": 10.9}, "r²SCAN-D4 against ωB97M-V": {"on_each_member's_sign": {"agree": 4, "disagree": 0}, "on_each_pair's_order": {"agree": 5, "disagree": 0, "too_close_to_tell": 1}, "mean_difference": -2.6, "mean_absolute_difference_as_percent_of_the_mean_size": 4.8, "mean_absolute_difference_in_changes_between_members_as_percent_of_their_mean_size": 15.5}, "ωB97M(2) against ωB97M-V": {"on_each_member's_sign": {"agree": 4, "disagree": 0}, "on_each_pair's_order": {"agree": 5, "disagree": 0, "too_close_to_tell": 1}, "mean_difference": 10.5, "mean_absolute_difference_as_percent_of_the_mean_size": 7.4, "mean_absolute_difference_in_changes_between_members_as_percent_of_their_mean_size": 11.7}}}, {"quantity": "the saddle point's enthalpy over the separate reactants at 298 K, in kJ/mol", "methods_and_checks": ["Single points, in Gaussian bases, on PBE0-D3(BJ) structures, with shared vibrational and spin–orbit terms. CCSD(T) is in a triple-zeta basis, with MP2's correction to quadruple zeta. A member may never have been made. The check that follows covers only the members that are marked as within it. A check on 9 measured activation energies (of β-hydride elimination from alkyls of B, Al and Ga, and of the decay of SiH4, Si2H6 and GeH4) missed its marks, as only 5 gave a saddle in PBE0. With ωB97M-V added for such saddles, 9 of the same cases give one, and ωB97M-V is off by a mean of 10 kJ/mol (6.3%), and most on Si2H6, whose saddle lies under its products. Its changes between like molecules are 83% off, and too few are clear for a verdict. Any complex of the two reactants isn't calculated here. Where a Lewis acid meets a base such as NH3 or H2O, the barrier from their complex can be higher by 100 kJ/mol or more."], "members": [{"member": "H2, which leaves H on the centre and gives H–acac", "note": "Oxidative addition followed by reductive elimination, a common path on a centre with d electrons to spare, wasn't searched.", "ωB97M-V": 168.6, "PBE0-D3(BJ)": 171.2, "r²SCAN-D4": 173.0, "ωB97M(2)": 177.3}, {"member": "HF, which leaves F on the centre and gives H–acac", "note": "In enthalpy the saddle lies below the separate products, so parting those takes more than this barrier.", "ωB97M-V": 107.1, "PBE0-D3(BJ)": 112.9, "r²SCAN-D4": 103.6, "ωB97M(2)": 119.7}], "agreement": {"margin": 4.0, "all methods": {"on_each_member's_sign": {"agree": 2, "disagree": 0}, "on_each_pair's_order": {"agree": 1, "disagree": 0}}, "PBE0-D3(BJ) against ωB97M-V": {"on_each_member's_sign": {"agree": 2, "disagree": 0}, "on_each_pair's_order": {"agree": 1, "disagree": 0}, "mean_difference": 4.2, "mean_absolute_difference_as_percent_of_the_mean_size": 3.0, "mean_absolute_difference_in_changes_between_members_as_percent_of_their_mean_size": 5.2}, "r²SCAN-D4 against ωB97M-V": {"on_each_member's_sign": {"agree": 2, "disagree": 0}, "on_each_pair's_order": {"agree": 1, "disagree": 0}, "mean_difference": 0.45, "mean_absolute_difference_as_percent_of_the_mean_size": 2.9, "mean_absolute_difference_in_changes_between_members_as_percent_of_their_mean_size": 12.8}, "ωB97M(2) against ωB97M-V": {"on_each_member's_sign": {"agree": 2, "disagree": 0}, "on_each_pair's_order": {"agree": 1, "disagree": 0}, "mean_difference": 10.7, "mean_absolute_difference_as_percent_of_the_mean_size": 7.7, "mean_absolute_difference_in_changes_between_members_as_percent_of_their_mean_size": 6.3}}}]}